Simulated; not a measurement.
{"formula": "HfTiFe2Ir2Al2", "space_group": "P-4m2", "property": "Mössbauer parameters", "of": {"nucleus": "193Ir"}, "method": {"name": "r²SCAN", "program": "dft", "known_error": "These runs use's own PAW data, which differ from the ground state's."}, "notes": ["Spin–orbit coupling is left out, which can move the gradients at and beside Hf and Ir. In our tests it moved some heavy elements' by next to nothing, and Bi's in Bi₂Se₃ by over half.", "The remaining notes are on the crystal's structure and ground state.", "r²SCAN puts the magnetic metals Cr, Fe and Co too low in energy beside many of their compounds, so one that has been made can seem unstable, most of all where that element is among its competing phases.", "In an intermetallic compound, boride, carbide or silicide of a transition metal, the gap in r²SCAN can be too wide as well as too narrow."], "values": {"sites": {"Ir": {"isomer_shift_mm_per_s": 0.94, "quadrupole_splitting_mm_per_s": 0.12, "Vzz_1e21_V_per_m2": 0.74, "asymmetry": 0.45, "Vzz_axis": "along c"}}}, "structure": {"cell": {"a": 4.273, "c": 6.06}, "sites": [["Hf", "1a", 0, 0, 0], ["Ti", "1c", 0.5, 0.5, 0.5], ["Fe", "2g", 0, 0.5, 0.2591], ["Ir", "2g", 0, 0.5, 0.741], ["Al", "1b", 0.5, 0.5, 0], ["Al", "1d", 0, 0, 0.5]], "relaxed_in": "r²SCAN", "starting_structure": "a calculated one from the Open Quantum Materials Database"}, "ground_state": {"method": "r²SCAN", "program": "dft", "energy_above_hull_meV_per_atom": 33, "magnetic_order": "none"}, "notes_on_the_results": {"notes": ["The parameters are for atoms at rest. Velocities are for the γ ray of 73 keV. The splitting has the sign of eQVzz, for the ground level's tabulated quadrupole moment Q of +751 mb (Stone, IAEA, INDC(NDS)-0833, 2021).", "By Löwdin's projections in the DFT code, Ir's d orbitals hold 8.04 electrons, and dxy + dx²−y² − (dxz + dyz)/2 − dz² is 0.00, with z along the axis of Vzz. These counts move charge from anions to cations, so they compare only between sites with like neighbours, and to about 0.03 electron. A positive imbalance makes Vzz more positive, but uneven p orbitals, which aren't counted, often outweigh it.", "The isomer shift is against Ir metal, from the density at the nucleus by a straight line that is fitted to the measured shifts of 7 sites. So few sites make the known error itself unsure, and five of them are complex ions, which we calculated in salts of our own choice."]}, "run_times": {"this_property": ["r²SCAN single point with electric field gradients (8 atoms, 360 k-points): 30 s on 4 vCPUs (Intel Xeon).", "r²SCAN single point (8 atoms, 360 k-points): 20 s on 4 vCPUs (AMD EPYC).", "Together these used 3.3 vCPU-minutes."]}}